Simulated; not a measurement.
{"formula": "CaNi4P2", "space_group": "P4_2/mnm", "property": "orbital make-up of the electronic states", "method": {"name": "r²SCAN, with Löwdin's projections of the states", "program": "our DFT code", "known_error": "In our tests on 61 crystals, our DFT code and VASP agreed within 0.05 eV on a centre and 1 point on a share nine times in ten, but another choice of orbitals often changes a share by 10 to 60% of itself, and typically moves a centre by 0.1 eV, or by 0.3 for an early metal's d and 0.7 for a metal's p."}, "notes": ["Our DFT code projects the states on free atoms' orbitals, made orthogonal by Löwdin's method, and our own script averages over energy, so counts and shares are approximate.", "A shell's centre is the mean energy of the middle 80% of its filled states, over all its element's atoms, and its marks are the means around their 10% and 90% points. Its count includes its share of the bonds, so a formally empty shell has one too.", "Energies are from the Fermi level, and states are counted down to −12 eV, or −17 for P 3p. A shell may have gaps between its marks, so its centre is a mean and needn't be a level. Weight in a distant band can pull a mark far out, and the centre too.", "Densities of states are of both spins, and are converged to about 5%, except beside narrow peaks and in dips. Those at the Fermi level are averaged over about 0.1 eV, so beside a steep edge they take in its tail.", "The rest of the states lies in shells that aren't named, such as most elements' outer s, or in no orbital, as between the atoms. Most metals' empty p shells aren't projected on, so their neighbours' counts and shares take in part of that weight.", "The empty d shell of Ca is projected on for the shares, and not for the counts.", "The d shell of Ca is wide enough to take in part of the neighbours' states, so its weight at the Fermi level can be too high."], "structure": {"cell": {"a": 7.124, "c": 3.51}, "sites": [["Ca", "2a", 0, 0, 0], ["Ni", "8i", 0.1656, 0.5813, 0], ["P", "4f", 0.2759, 0.2759, 0]], "relaxed_in": "r²SCAN", "starting_structure": "a calculated one, made by putting other elements into a structure from the Materials Project or the Crystallography Open Database and relaxing it with the learned potential PET-OMat"}, "values": {"filled_shells": {"Ni 3d": {"electrons_per_atom": 8.9, "centre_eV": -2.18, "lower_mark_eV": -4.2, "upper_mark_eV": -0.8}, "P 3p": {"electrons_per_atom": 4.0, "centre_eV": -4.81, "lower_mark_eV": -6.8, "upper_mark_eV": -1.5}}, "states_at_the_fermi_level_per_eV_per_atom": 0.63, "mean_states_per_eV_per_atom_in_ranges_from_the_fermi_level": {"−1.5 to 0 eV": 1.14, "−0.3 to 0 eV": 0.67, "0 to 0.3 eV": 0.62, "0 to 1.5 eV": 0.38}, "shares_at_the_fermi_level_percent": {"Ni 3d": 67, "P 3p": 20, "Ca 3d": 6, "the rest": 6}, "states_at_the_fermi_level_per_eV_per_atom_of_its_element": {"Ca 3d": 0.28, "Ni 3d": 0.74, "P 3p": 0.44}}, "ground_state": {"method": "r²SCAN", "program": "our DFT code", "energy_above_hull_meV_per_atom": 17, "magnetic_order": "none"}, "notes_on_the_results": {"notes": ["Within 1.5 eV of the Fermi level the density of states, per eV and atom and averaged over about 0.1 eV, is highest (2.08) at −1.35 eV. Within 1.5 eV of the Fermi level it is lowest (0.14) at +1.00 eV."]}, "run_times": {"this_property": ["Our DFT code, r²SCAN single point with density of states, 2 runs (14 atoms, 250 k-points, 1,539-point k-mesh for the density of states): 17 to 20 s each on 16 vCPUs (AMD EPYC).", "Of these, the runs added for the analysis of the shells (methods run: r²SCAN) used 4.5 vCPU-minutes.", "Of these, the runs added for the analysis of the Fermi level (methods run: r²SCAN) used 5.3 vCPU-minutes.", "A calculation may also rest on runs that weren't added for it."]}}